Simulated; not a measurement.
{"formula": "Sm2SCl4", "space_group": "C2/c", "property": "Raman spectrum", "method": {"name": "harmonic modes at Γ, from force constants, Born charges and Raman tensors by perturbation theory in r²SCAN, with Placzek's formula for a powder's areas at 532 nm and 300 K, off resonance", "program": "Our DFT code, with our own scripts for the modes, their symmetries and their areas", "known_error": "In our tests on 40 insulators, half of 110 measured Raman lines were met within 1.4%, and nine in ten within 7%; the line of largest area was the one that is measured strongest in 8 of 10 crystals (whose spectra we took from memory), and no efficiency was set against a measured one."}, "notes": ["Strongest means of largest area. Widths aren't calculated, and a narrow line may stand taller.", "Only a few kinds of bond are examined in naming a mode's motion, so it may also stretch others.", "Our tests of these vibrations against measurement had no crystal with a partly filled 4f shell in the core.", "The remaining notes are on the crystal's structure and ground state.", "Sm is calculated as trivalent, with its 4f electrons held in the core, so their moment and levels are left out. Its PAW file is pslibrary's, regenerated with an added f projector that was set by agreement with VASP.", "Sm's empty 4f level may really lie below the conduction band, and narrow the gap.", "The gap in r²SCAN is usually too narrow, unless a real 4f level lies inside it."], "caution": "Some of these results are doubtful; see the notes after them.", "structure": {"cell": {"a": 15.259, "b": 6.429, "c": 7.032, "beta": 98.06}, "sites": [["Sm", "8f", 0.1073, 0.2072, 0.0778], ["S", "4e", 0, 0.9347, 0.25], ["Cl", "8f", 0.0885, 0.3952, 0.4245], ["Cl", "8f", 0.2202, 0.0804, 0.8198]], "relaxed_in": "r²SCAN", "starting_structure": "a measured one from the Crystallography Open Database"}, "values": {"lines_allowed_by_symmetry": 21, "strongest_line_cm-1": 207, "strongest_line_percent_of_area": 13, "strongest_line_efficiency_1e-9_per_cm_per_sr": 67, "total_efficiency_1e-9_per_cm_per_sr": 520, "lines": [{"frequency_cm-1": 58, "symmetry": "Bg", "area_percent_of_strongest": 62, "kinetic_energy_and_motion": "Sm 84%, Cl 15%"}, {"frequency_cm-1": 74, "symmetry": "Ag", "area_percent_of_strongest": 8, "kinetic_energy_and_motion": "Cl 90%"}, {"frequency_cm-1": 83, "symmetry": "Bg", "area_percent_of_strongest": 51, "kinetic_energy_and_motion": "Sm 75%, Cl 23%"}, {"frequency_cm-1": 84, "symmetry": "Ag", "area_percent_of_strongest": 25, "kinetic_energy_and_motion": "Sm 87%"}, {"frequency_cm-1": 96, "symmetry": "Bg", "area_percent_of_strongest": 2, "kinetic_energy_and_motion": "Cl 60%, Sm 38%"}, {"frequency_cm-1": 98, "symmetry": "Ag", "area_percent_of_strongest": 25, "kinetic_energy_and_motion": "Sm 51%, Cl 49%"}, {"frequency_cm-1": 118, "symmetry": "Bg", "area_percent_of_strongest": 37, "kinetic_energy_and_motion": "Sm 60%, Cl 40%"}, {"frequency_cm-1": 135, "symmetry": "Ag", "area_percent_of_strongest": 77, "kinetic_energy_and_motion": "Sm 90%"}, {"frequency_cm-1": 147, "symmetry": "Ag", "area_percent_of_strongest": 38, "kinetic_energy_and_motion": "Cl 63%, Sm 36%"}, {"frequency_cm-1": 149, "symmetry": "Bg", "area_percent_of_strongest": 55, "kinetic_energy_and_motion": "Cl 70%, Sm 26%"}, {"frequency_cm-1": 153, "symmetry": "Bg", "area_percent_of_strongest": 2, "kinetic_energy_and_motion": "Cl 96%"}, {"frequency_cm-1": 164, "symmetry": "Ag", "area_percent_of_strongest": 11, "kinetic_energy_and_motion": "Cl 99%"}, {"frequency_cm-1": 179, "symmetry": "Bg", "area_percent_of_strongest": 23, "kinetic_energy_and_motion": "Cl 85%; stretches Sm–Cl"}, {"frequency_cm-1": 191, "symmetry": "Ag", "area_percent_of_strongest": 29, "kinetic_energy_and_motion": "Cl 94%; stretches Sm–Cl"}, {"frequency_cm-1": 207, "symmetry": "Ag", "area_percent_of_strongest": 100, "kinetic_energy_and_motion": "Cl 55%, S 40%"}, {"frequency_cm-1": 225, "symmetry": "Bg", "area_percent_of_strongest": 14, "kinetic_energy_and_motion": "Cl 93%; stretches Sm–Cl"}, {"frequency_cm-1": 228, "symmetry": "Ag", "area_percent_of_strongest": 41, "kinetic_energy_and_motion": "Cl 75%; stretches Sm–Cl"}, {"frequency_cm-1": 246, "symmetry": "Bg", "area_percent_of_strongest": 22, "kinetic_energy_and_motion": "Cl 68%, S 28%; stretches Sm–Cl"}, {"frequency_cm-1": 262, "symmetry": "Ag", "area_percent_of_strongest": 76, "kinetic_energy_and_motion": "Cl 57%, S 38%; stretches Sm–Cl"}, {"frequency_cm-1": 281, "symmetry": "Bg", "area_percent_of_strongest": 34, "kinetic_energy_and_motion": "S 52%, Cl 44%"}, {"frequency_cm-1": 308, "symmetry": "Bg", "area_percent_of_strongest": 41, "kinetic_energy_and_motion": "S 93%; stretches Sm–S"}], "optical_modes_by_where_symmetry_allows_them": {"Raman": "10Ag + 11Bg", "infrared": "9Au + 9Bu"}, "mean_electronic_permittivity": 4.24}, "ground_state": {"method": "r²SCAN", "program": "our DFT code", "energy_above_hull_meV_per_atom": 2, "magnetic_order_without_4f_moments": "none"}, "notes_on_the_results": {"notes": ["The line at 135 cm⁻¹ is 77% as strong as the strongest, so the calculation's error could make them change places.", "In the vibration at 207 cm⁻¹, with the largest move of an atom taken as 0.1 Å, the first-order changes of length include −0.06 to +0.07 Å for Sm–Cl (2.77 to 3.22 Å long, and changing most at 2.77) and −0.06 to +0.03 Å for Sm–S (2.79 Å long).", "For the three strongest lines, the sites with at least 15% of the kinetic energy are: S (40%), Cl1 (35%) and Cl2 (19%) in the Ag line at 207 cm⁻¹; Sm (90%) in the Ag line at 135 cm⁻¹; Cl1 (57%) and S (38%) in the Ag line at 262 cm⁻¹. An element's sites are numbered in the structure's order.", "A separate calculation of its harmonic spectrum, by frozen waves, found no imaginary mode at its own wavevectors."]}, "run_times": {"this_property": ["Our DFT code, r²SCAN DFPT Γ-point phonons, permittivity and Born charges with their ground state (14 atoms, 30 k-points, 48-point k-mesh for the field's response in a reduced basis, 240-point k-mesh for the sum of the electric susceptibility): 4.4 min on 16 vCPUs (AMD EPYC).", "Our DFT code, r²SCAN DFPT Raman tensors and χ⁽²⁾ with their ground state (14 atoms, 3×3×3 k-mesh, 4×4×4 k-mesh for the field's response in a reduced basis): 13 min on 16 vCPUs (Intel Xeon).", "Together these used 4.7 vCPU-hours."]}}